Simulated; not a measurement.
{"formula": "BaYCoMnO5", "space_group": "P4mm", "property": "magnetic ground state among collinear orders", "method": {"name": "r²SCAN+U (U = 2.3 eV on Co and 1.7 eV on Mn)", "program": "dft", "known_error": "On oxides and halides with a U in our tests, it told rightly whether a magnet has a net moment or is an antiferromagnet in 158 of 184, missed measured ordered moments by 0.3 μB on average, and gave an order to 10 of 11 that really have none. Its competing phases and elements may have used any of our builds. Put on one zero, their energies agreed within 0.13 meV per atom in nine of ten, but about one magnetic run in fifty ended in another state."}, "notes": ["The moments are spins alone, and a site's is that within a sphere whose radius is about 0.4 of its atom's shortest bond.", "A label such as O1 counts that element's sites, in the structure's order.", "The polarisation is averaged over about 0.1 eV.", "Moments that are too large can reverse the polarisation's sign, as they do in iron.", "With a U, an order of the d orbitals can distort a crystal far more than it really does."], "caution": "Some of these results are doubtful; see the notes after them.", "structure": {"cell": {"a": 3.899, "c": 7.587}, "sites": [["Ba", "1a", 0, 0, 0], ["Y", "1a", 0, 0, 0.4823], ["Co", "1b", 0.5, 0.5, 0.2537], ["Mn", "1b", 0.5, 0.5, 0.7241], ["O", "1b", 0.5, 0.5, 0.9886], ["O", "2c", 0.5, 0, 0.3067], ["O", "2c", 0.5, 0, 0.6778]], "relaxed_in": "r²SCAN+U (U = 2.3 eV on Co and 1.7 eV on Mn)", "starting_structure": "a calculated one from the Materials Project"}, "values": {"magnetic_order": "ferrimagnetic", "kind_of_order_is_decided_in_this_method": false, "net_moment_μB_per_formula_unit": 1.52, "magnetisation_T": 0.15, "site_moments_μB": {"Co": -2.36, "Mn": 3.52, "O1": 0.03}, "spin_polarisation_at_fermi_level_percent": 40, "list_of_orders": [{"order": "the ground state's order (spins opposed in all of the Co–Mn pairs at 3.59 Å, none of the Co–Co pairs at 3.90 Å, none of the Mn–Mn pairs at 3.90 Å, all of the Co–Mn pairs at 4.05 Å and none of the Co–Co pairs at 5.50 Å)", "energy_meV_per_magnetic_atom": -51}, {"order": "spins opposed in none of the Co–Mn pairs at 3.59 Å, none of the Co–Co pairs at 3.90 Å, none of the Mn–Mn pairs at 3.90 Å, all of the Co–Mn pairs at 4.05 Å and none of the Co–Co pairs at 5.50 Å", "energy_meV_per_magnetic_atom": -34}, {"order": "spins opposed in all of the Co–Mn pairs at 3.59 Å, none of the Co–Co pairs at 3.90 Å, none of the Mn–Mn pairs at 3.90 Å, none of the Co–Mn pairs at 4.05 Å and none of the Co–Co pairs at 5.50 Å", "energy_meV_per_magnetic_atom": -15.7}, {"order": "parallel spins", "energy_meV_per_magnetic_atom": 0}, {"order": "spins opposed in all of the Co–Mn pairs at 3.59 Å, all of the Co–Co pairs at 3.90 Å, all of the Mn–Mn pairs at 3.90 Å, all of the Co–Mn pairs at 4.05 Å and none of the Co–Co pairs at 5.50 Å", "energy_meV_per_magnetic_atom": 61}]}, "ground_state": {"method": "r²SCAN+U", "program": "dft", "energy_above_hull_meV_per_atom": 39}, "notes_on_the_results": {"notes": ["By their coarse meshes of k-points, the list's energies can be several meV off.", "The crystal's relaxation began in space group Cmm2 with 18 atoms in the primitive cell, and ended within 0.03 Å of the higher symmetry of space group P4mm.", "Another structure of this formula, one from the Materials Project in space group P4/nmm, lies 30 meV per atom below the crystal.", "Spins are opposed in all of the Co–Mn pairs at 3.57 Å and in none of the Co–Co pairs at 3.90 Å. The pairs that O bridges at over 140° are Co–O–Co at 3.90 Å (157°), all parallel; Mn–O–Mn at 3.90 Å (160°), all parallel; and Co–O–Mn at 4.02 Å (180°), all opposed.", "This is the lowest state found from 22 collinear starts. The list's distances and energies, per Co or Mn atom, are from rougher runs with fewer k-points, on the structure relaxed from parallel spins. With the two compared states relaxed and with the full k-points, this state lies 51 meV per Co or Mn atom below parallel spins. The list leaves out further states, from −2.2 up.", "The electrons with a U may settle in several states, and this is the lowest that a search found in this cell. The orbitals with a U have less symmetry than the starting structure, and the atoms were free to follow. A run that starts from free atoms' orbitals, with high parallel spins, ends instead in another metallic state. That lies 14 meV per atom above the lowest state that a search of the orbitals finds, with both on a starting guess that a learned potential had relaxed and DFT hadn't.", "The crystal comes out as a metal with its U, which suits insulators: a U favours moments, and an order of charges or orbitals that would open a gap can be missed."]}}